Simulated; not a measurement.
{"formula": "AgPuH2Br8", "space_group": "P-1", "property": "relaxed structure and formation energy", "method": {"name": "r²SCAN+rVV10", "program": "dft", "known_error": "On molecular and organic crystals with hydrogen in our tests, none with a Hubbard U, it put 14 formation energies 0.1 eV per atom below their measured enthalpies, and made volumes 5% too small, on average."}, "notes": ["A learned potential took the relaxation's first steps, and DFT finished it. No distortion of lower symmetry was looked for, except any that an order of spins or orbitals brings, so the crystal may be unstable against one.", "The values with spin–orbit coupling rest on a further run, with no atom moved and the spins started along c. All the others leave it out. With Pa to Cm we haven't tested the coupling's effect on the formation energy against measurement, and it can differ much between functionals and between programs.", "The hull is built from a list of measured and predicted phases of these elements, in the same method. Most of those were relaxed by a learned potential and then loosely by DFT, which in a few left the potential's cell as it was.", "In our tests the cohesive energies of 22 transition metals missed by 0.4 eV per atom on average, and a compound carries its elements' errors in proportion.", "In our tests the cohesive energies of Th to Cm missed by up to 1 eV per atom.", "The density takes Pu's mass number as 244.", "A label such as Br1 counts that element's sites, in the structure's order.", "Through its 6 Br, Ag shares edges with 2 Pu. Through its 6 Br, Pu shares edges with 2 Ag.", "Our list of phases has no other structure of this formula, so none was compared.", "A partly filled 5f shell has several states in r²SCAN, and a calculation can end in one that is up to 0.1 eV per atom above the lowest, with another gap and another ranking of the magnetic orders.", "The moments on plutonium are the spins alone, without the orbital moment, which opposes the spin and is usually as large or larger. The real moments on plutonium, and their order, may be quite different, or they may vanish. With five 5f electrons plutonium's real moment is about 1 μB at most, and with six it is zero, so a larger spin here doesn't mean a larger real moment.", "Plutonium has no stable isotope, so this crystal is radioactive.", "r²SCAN+rVV10 can choose the wrong magnetic order, or give one to a crystal that really has none."], "caution": "Some of these results are doubtful; see the notes after them.", "structure": {"cell": {"a": 6.457, "b": 7.464, "c": 6.972, "alpha": 90.08, "beta": 88.66, "gamma": 90.02}, "sites": [["Ag", "1a", 0, 0, 0], ["Pu", "1c", 0, 0.5, 0], ["H", "2i", 0.2592, 0.19, 0.3501], ["Br", "2i", 0.2538, 0.2419, 0.8374], ["Br", "2i", 0.2502, 0.7574, 0.8328], ["Br", "2i", 0.2492, 0.5026, 0.3114], ["Br", "2i", 0.2592, 0.9956, 0.3479]], "relaxed_in": "r²SCAN+rVV10", "before_relaxation": {"source": "a calculated one from the Alexandria database", "space_group": "P-1", "cell": {"a": 7.225, "b": 7.667, "c": 7.769, "alpha": 89.28, "beta": 89.35, "gamma": 89.64}, "sites": [["Ag", "1a", 0, 0, 0], ["Pu", "1c", 0, 0.5, 0], ["H", "2i", 0.2531, 0.1877, 0.3205], ["Br", "2i", 0.2184, 0.2492, 0.8478], ["Br", "2i", 0.219, 0.7523, 0.8487], ["Br", "2i", 0.2223, 0.4942, 0.2779], ["Br", "2i", 0.2603, 0.9975, 0.3264]]}}, "values": {"formation_energy_eV_per_atom": -0.805, "energy_above_hull_meV_per_atom": 20, "cohesive_energy_eV_per_atom": 2.75, "band_gap_eV": 0.25, "gap_is_direct": false, "least_direct_gap_eV": 0.29, "density_g_per_cm3": 4.91, "volume_Å3_per_atom": 28.0, "magnetic_order": "ferrimagnetic", "kind_of_order_is_decided_in_this_method": false, "net_moment_μB_per_formula_unit": 3.0, "formation_energy_with_spin_orbit_eV_per_atom": -0.813, "band_gap_with_spin_orbit_eV": 0.25, "dimensions_of_bonding": 1, "is_polar": false, "nearest_neighbours_Å": {"H–Br": 1.45, "Ag–Br": 2.67, "Pu–Br": 2.73}, "neighbours": {"Ag": "6 Br (2 at 2.67, 2 at 2.68 and 2 at 2.98 Å) [AgBr₆ octahedron, uneven bonds, angles 85 to 95°]", "Pu": "6 Br (2 at 2.73, 2 at 2.75 and 2 at 2.76 Å) [PuBr₆ octahedron]", "H": "1 Br at 1.45 Å, facing 1 Br at 2.35 Å (Br–H···Br 173°)", "Br1 and Br2": "1 Ag at 2.67 to 2.68 Å and 1 Pu at 2.75 to 2.76 Å", "Br3": "1 H at 2.35 Å (bonded to another atom) and 1 Pu at 2.73 Å", "Br4": "1 H at 1.45 Å and 1 Ag at 2.98 Å"}, "shortest_distances_of_other_pairs_Å": {"Ag–Pu": 3.73}, "lowest_mixture_of_other_formulas": [{"formula": "PuBr4", "space_group": "C2/c", "share_of_atoms": 0.417, "formation_energy_eV_per_atom": -1.583, "structure_is_by_analogy": true}, {"formula": "HBr", "space_group": "Cmc2_1", "share_of_atoms": 0.333, "formation_energy_eV_per_atom": -0.264, "structure_is_from": "the Materials Project"}, {"formula": "Ag3Br4", "space_group": "C2/m", "share_of_atoms": 0.194, "formation_energy_eV_per_atom": -0.397, "structure_is_by_analogy": true}, {"formula": "Br2", "share_of_atoms": 0.056}], "energy_above_that_mixture_meV_per_atom": 20}, "notes_on_the_results": {"notes": ["The strongest bonds, judged by their lengths, form chains, and the shortest contact between those is H–Br at 3.41 Å. Between atoms other than H it is Br–Br at 3.81 Å.", "The formation energy is relative to fcc Ag, distorted δ-Pu (not its usual form, antiferromagnetic in r²SCAN+rVV10, unlike the real metal), H₂ molecules and solid Br₂.", "The magnetic order is undecided, since the lowest states are too close to rank with confidence.", "The gap depends on the order: in r²SCAN+rVV10 and on the same k-points, another state, with opposed spins and no net moment, has a gap that is 0.09 eV wider.", "The band gap is indirect, from a point near k = (0.34, −0.5, 0.12) to a point near k = (0.1, 0.5, −0.15). Both edges of the gap belong to the majority spin. The least direct gap within one spin lies at the zone-boundary point k = (0, 0.5, −0.5). r²SCAN puts the filled 5f levels of plutonium too high and the empty ones too low, so the real gap may be much wider than r²SCAN's, as it was by 1.5 to 2 eV in our tests of three dioxides. Here k is in the reciprocal axes of the conventional cell.", "Spin–orbit coupling changes the gap by at most a third, and on average narrows the direct gaps by under a third of the least one, so the bands are taken not to be inverted by it."]}, "run_times": {"relaxation_and_ground_state": ["The learned potential PET-OMat, first guess at the structure, which DFT may not use (12 atoms): 7 s on 4 vCPUs (AMD EPYC).", "r²SCAN+rVV10 single point, 20 runs (spin-polarised): from 15 s (12 atoms, 80 k-points, light settings) to 3.4 min (48 atoms, 15 k-points, light settings) on 16 vCPUs, summing to 17 min.", "r²SCAN+rVV10 relaxation, 5 runs (spin-polarised): from 86 s (12 atoms, 54 k-points, 2 steps) to 7.3 min (12 atoms, 48 k-points, 14 steps) on 16 vCPUs (Intel Xeon), summing to 17 min.", "r²SCAN+rVV10 single point with band energies, 4 runs (12 atoms, spin-polarised): from 23 s (36 k-points, bands at 20 k-points) to 96 s (120 k-points, bands at 17 k-points) on 16 vCPUs, summing to 4.7 min.", "r²SCAN+rVV10+SOC single point with band energies, 2 runs (12 atoms, 36 k-points): 4.2 min (bands at 20 k-points) and 6.2 min (with a search for the band edges over many further k-points) on 16 vCPUs.", "Together these used 13 vCPU-hours."]}}